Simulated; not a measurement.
{"fragment": "H2", "formula": "H2", "covered_by": "CH3*, 7 in the cell, or 7.7 a nm²", "face": "CoAl(110)", "about": "Part of a network of reactions for the thermal atomic layer deposition of CoAl on itself. The slab was cut from the crystal at rev-vdW-DF2's lattice (a = 2.839 Å), and is 6.2 Å thick, with its lowest 50% of atoms held and Al and Co outermost. It's the face that NiAl and RhAl have lowest in rev-vdW-DF2, and its surface energy is 5% above that of CoAl's own lowest, (210), at the middle of the film's range of chemical potentials. In rev-vdW-DF2's tests of this slab with Cl, CO and an adatom, a finer k-mesh than the energies' moved an energy of adsorption by up to 0.02 eV (0.8%), a wider cell (where the site was the same) by 0.006 eV (0.3%), and more held layers by 0.04 eV (1.9%), where the percentages are of those energies' mean size. The clean slab has no moment in rev-vdW-DF2, but r²SCAN+rVV10 has a magnetic state that is 41 meV an atom lower, which isn't used.", "method": "Plane-wave PAW DFT in our DFT code. rev-vdW-DF2 made the structures and vibrations, from starts that learned potentials proposed, and r²SCAN+rVV10, optB88-vdW and RPBE are single points on those structures. optB88-vdW is close kin to rev-vdW-DF2, so their agreement shows little. RPBE has no dispersion, so it binds large fragments too weakly, to the slab and to each other. A star marks what is adsorbed. Energies are electronic, with no zero-point energy unless they say so. PET-MAD ran with D3 dispersion. The slab is Al32Co32, with its lowest 32 atoms held, in a cell of 0.91 nm² by 25 Å, with a dipole correction. Its k-mesh is 2×2 shifted for structures and 3×3 shifted for energies, which are extrapolated from a Gaussian smearing of 0.2 eV. Each energy had a search for lower electronic states. rev-vdW-DF2's also tested for a magnet, and the other methods have spin only where it found one. In a bond or a structure the slab's atoms are marked (s) and the layer's (l), and z is from the slab's highest atom under the layer alone. Atoms count as bonded within 1.22 times the sum of their covalent radii plus 0.1 Å, and hollows of different stacking aren't told apart. Wavenumbers are with the slab held still, so by the reduced mass the stretch of a bond to one of its atoms is too low, by up to about half where that atom is much the lighter. The layer is held still too, so the stretch of a heavy atom's bond to one of its light atoms can be several times too low. The layer's copies are spectators, and whatever the equation names is added to them. Every structure has that same count, which stay whole on the slab but are arranged anew, and its energy is taken against the layer alone, as its own search arranged it, which needn't be the lowest way. What is added can squeeze the spectators into the rest of a small cell, which can cost more than on a wide face at this coverage. Only a metal atom that is added, bare or in a complex, may bond to spectators, and not if one of its ligands is their like. Any other bond to one counts as another species, and so as another step. Whether such a layer would form, or last at a process's temperature, isn't tested here.", "the_layer_alone_in_rev-vdW-DF2": {"copies_by_their_bonds": {"C to 1 Al and 1 Co": 4, "C to 1 Co": 2, "C to 1 Al and 2 Co": 1}}, "known_errors": ["Against 9 binding energies of H, O and small molecules on Ru, Rh and Ir, derived from measurements, the mean absolute error was 0.33 eV (29% of the mean size) in rev-vdW-DF2, 0.49 (43%) in r²SCAN+rVV10, 0.33 (29%) in optB88-vdW and 0.29 (25%) in RPBE. In rev-vdW-DF2, all of them were too strong. RPBE's error is mostly that of NH₃ and two alkanes, which it binds too weakly or not at all. In rev-vdW-DF2, 7 differences between them of over 0.2 eV (0.61 on average) were 25% off, and 100% had the right sign. So rev-vdW-DF2 missed our pass mark (0.2 eV and 25%, with differences under 50% off and 85% right in sign). Trends between faces are barely tested. No measured case had a halogen, a precursor or a large ligand, or was on Mo or a compound.", "That check is of clean faces. Among spectators only two values were checked, water's binding among O on Ru and CO's barrier to burning among O on Rh (with 0.44 of a layer, against the measured 0.5), and the mean absolute error was 0.18 eV (20% of the mean size) in rev-vdW-DF2, 0.33 (37%) in r²SCAN+rVV10, 0.18 (21%) in optB88-vdW and 0.27 (30%) in RPBE. These are too few for a pass.", "A lower arrangement may exist. A fragment that is no step's reactant has seldom had such a start.", "Of 161 random states and tops on covered faces, a search twice as long from another seed found one lower by over 0.1 eV for 29 (18%), by 1.12 eV at most, and only a higher one for 25. It found one for 1 of the 2 that had none.", "In 14 random cases with no spin in the narrower cells, VASP's r²SCAN+rVV10 gave the saddles' heights over their two ends within 0.008 eV of this program's on average (1.0% of their mean size), and 0.04 eV at worst."], "search": "The learned potential PET-MAD relaxed 56 starts, and then 32 changes to the lowest. The starts brought the free molecule down onto the layer or into a hole in it, or took its poses from the clean face, so a lower form may lie behind a barrier. Some were set aside, as it broke up (6 starts). Another learned potential relaxed the lowest again. DFT relaxed 5 of the proposed structures.", "reaction": "H2(g) → H2*", "its_energy_eV": {"covered": {"rev-vdW-DF2": -0.07, "r²SCAN+rVV10": -0.06, "optB88-vdW": -0.09, "RPBE": 0.02, "range": "0.11 eV, of values near zero (0.03 eV without RPBE)", "signs": "too near zero to tell"}, "clean": {"rev-vdW-DF2": -0.04, "r²SCAN+rVV10": -0.04, "optB88-vdW": -0.05, "RPBE": 0.0}}, "rise_from_the_clean_face_eV": {"rev-vdW-DF2": -0.03, "r²SCAN+rVV10": -0.02, "optB88-vdW": -0.03, "RPBE": 0.01, "range": "0.04 eV, of values near zero (0.01 eV without RPBE)", "signs": "too near zero to tell"}, "in_rev-vdW-DF2": {"bonded": "it lies clear of the slab", "bonded_on_the_clean_face": "no bond to the slab", "bonds_to_the_slab_Å": "none, and the nearest contact is 4.31 Å", "own_bonds_Å": {"H1–H2": 0.75}, "bader_charge_e": -0.0, "bader_charges_e": {"H1": -0.0, "H2": 0.0}, "work_function_eV": {"the_layer_alone": 4.26, "with_it": 4.24}, "wavenumbers_cm-1": "82 91 132 150 178 4274", "to_the_nearest_spectators_Å": ["H2–H(l) 2.56", "H1–H(l) 2.68", "H1–H(l) 2.71"], "structure_Å": "H1 0.00 0.00 4.28; H2 0.00 0.74 4.15; H(l) -0.69 2.48 2.41; H(l) -0.40 -1.56 2.14; H(l) 1.73 -0.63 2.30"}, "doubts": ["Some of these results are doubtful; see the notes after them."], "notes_on_the_results": {"doubts": ["On PET-MAD 6 of 56 starts of H2* broke up, so it may split where it reaches the slab, as most of those starts put it in a ready hole in the layer. Its state is only the lowest that stayed whole.", "In rev-vdW-DF2 2 of 5 starts of H2* on the clean face didn't stay as they were. The lowest of those became 2 H*, 1.39 eV below the given state, which may be short-lived.", "On PET-MAD 16 of 40 starts of H2* on the clean face broke up, so it may split as it lands. Its state is only the lowest that stayed whole."]}, "run_times": ["a search for a fragment's layers with the learned potential PET-MAD (116 atoms): 4,839 s on 16 vCPUs (AMD EPYC).", "anneals by molecular dynamics, and relaxations with a learned potential, and not DFT (92 atoms): 87 s on one shared H100.", "relaxations with a learned potential, and not DFT, 2 runs (92 to 94 atoms): 2 s each on one shared H100.", "rev-vdW-DF2 relaxation of a slab in our DFT code, 9 runs (92 to 94 atoms): 52 to 387 s each on 16 vCPUs (AMD EPYC, Intel Xeon).", "rev-vdW-DF2 single point on a slab in our DFT code, with a search for lower electronic states, 4 runs (92 to 94 atoms): 60 to 894 s each on 16 vCPUs (AMD EPYC, Intel Xeon).", "a search for a fragment's poses with the learned potential PET-MAD (66 atoms): 167 s on 16 vCPUs (AMD EPYC).", "a search for a fragment's poses among spectators with the learned potential PET-MAD (94 atoms): 378 s on 16 vCPUs (Intel Xeon).", "r²SCAN+rVV10 single point on a slab in our DFT code, with a search for lower electronic states, 2 runs (92 to 94 atoms): 176 to 280 s each on 16 vCPUs (Intel Xeon).", "optB88-vdW single point on a slab in our DFT code, with a search for lower electronic states, 2 runs (92 to 94 atoms): 49 to 105 s each on 16 vCPUs (Intel Xeon).", "RPBE single point on a slab in our DFT code, with a search for lower electronic states, 2 runs (92 to 94 atoms): 23 to 24 s each on 16 vCPUs (AMD EPYC).", "rev-vdW-DF2 force constants of an adsorbate by finite differences in our DFT code (94 atoms): 130 s on 16 vCPUs (AMD EPYC)."]}